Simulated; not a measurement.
{"formula": "MoFe2Pt9", "space_group": "P4/mmm", "property": "magnetocrystalline anisotropy and orbital moments", "method": {"name": "r²SCAN with spin–orbit coupling, in the projected form, by second variation, summed by tetrahedra", "program": "dft", "known_error": "On 20 ferromagnetic metals in our tests, given their measured structures and orders, it had the measured easy direction for 16 and the anisotropy constant within a factor of two for 10, but another order can reverse its sign. r²SCAN has no unique form for spins that can tilt. On 60 random magnets with small cells, in the DFT code but with smearing, older PAW data and coarser k-meshes, the spin–orbit part in its multicollinear form, which we trust less, differed from the projected form's by a median of 21%, and had the other sign for 6. In the projected form, second variation came within 10% of self-consistent runs for 56 of the 58 of those that had both."}, "notes": ["With so heavy an element, second variation can be a third off a self-consistent result.", "The anisotropy is for 0 K, and includes the dipolar energy. We haven't tested the orbital moments against measurements.", "An element's sites are numbered as they come in the structure.", "The remaining notes are on the crystal's structure and ground state.", "r²SCAN puts the magnetic metals Cr, Fe and Co too low in energy beside many of their compounds, so one that has been made can seem unstable, most of all where that element is among its competing phases.", "r²SCAN can give a metal moments that are too large, or that the real one lacks, and can choose the wrong order."], "caution": "The crystal's structure or ground state is in some doubt; see the notes after the results.", "structure": {"cell": {"a": 3.903, "c": 11.717}, "sites": [["Mo", "1a", 0, 0, 0], ["Fe", "2g", 0, 0, 0.3401], ["Pt", "1c", 0.5, 0.5, 0], ["Pt", "2e", 0, 0.5, 0.5], ["Pt", "2h", 0.5, 0.5, 0.3336], ["Pt", "4i", 0, 0.5, 0.1662]], "relaxed_in": "r²SCAN", "starting_structure": "a calculated one from the Alexandria database"}, "values": {"anisotropy_constant_MJ_per_m3": 0.29, "anisotropy_energy_meV_per_magnetic_atom": 0.16, "easy_axis": "c", "hard_axis": "b", "direction_is_clear_of_the_k_point_error": true, "orbital_moments_μB": {"spins along c": {"Mo": 0.026, "Fe": 0.057, "Pt4": -0.003}, "spins along a": {"Mo": 0.017, "Fe": 0.073, "Pt4": 0.01}}}, "ground_state": {"method": "r²SCAN", "program": "dft", "energy_above_hull_meV_per_atom": 25, "magnetic_order": "ferrimagnetic", "kind_of_order_is_decided_in_this_method": false}, "notes_on_the_results": {"notes": ["In the calculated order, spins are opposed in all of the Fe–Fe pairs at 3.75 Å and in half at 3.90 Å. The real crystal's pattern can be another.", "Spin–orbit coupling is added to the collinear state by second variation. In r²SCAN the spin moments within atomic spheres are Mo 0.65; Fe ±3.58; Pt4 ±0.04 and ±0.01 μB. The magnetic atoms are taken to be those of Fe.", "The easiest direction is c. Spins along a cost 0.161 meV per magnetic atom more, and along b, the hardest, 0.298. The barrier between the first two is K = 0.289 MJ/m³, to within about 0.065 from the k-points and how they are summed. The order has less symmetry than the crystal, and these directions are for one of its domains.", "In meV per magnetic atom, the energy along a less that along c is made of +0.267 from spin–orbit coupling in second variation with smearing, −0.073 from removing the smearing and −0.033 from the dipolar fields between the atoms (without a sample's shape). Half the change in each element's spin–orbit energy is Mo +0.016, Fe −0.310, Pt +0.474. That splits what two elements cause together equally between them, and would add up to the first part if second order were exact.", "Orbital moments are means over a site's atoms, projected on orthogonalised (Löwdin) atomic orbitals, in second variation, and positive where parallel to the atom's spin.", "The dipolar part is summed over the spin density of the run without spin–orbit coupling. It leaves out each atom's field on itself, taking an atom to be all the points that lie nearest to it.", "In its projected form, r²SCAN sees the spin density only along the direction that is being tested, so a tilt of the spins away from that direction has no exchange field.", "The finest k-mesh has 4,860 points. The directions' energies are summed on it by tetrahedra, which have no smearing but converge more slowly with the k-mesh. The density, the spin and orbital moments and the elements' shares have a Gaussian smearing of 0.1 eV. The PAW data and the cutoff, of 627 eV, are the defaults of the DFT code.", "The remaining notes are on the crystal's structure and ground state.", "The magnetic order is undecided, since the lowest states are too close to rank with confidence."]}, "run_times": {"this_property": ["r²SCAN single point (24 atoms, 180 k-points, spin-polarised): 52 s on 16 vCPUs (Intel Xeon).", "NumPy and SciPy, dipolar sum over the spin density: 9 s on 16 vCPUs (Intel Xeon).", "r²SCAN single point with force-theorem magnetic anisotropy, continued from the converged state, 2 runs (24 atoms, 180 k-points, spin-polarised): 12 min (1,440-point k-mesh for the non-self-consistent bands) and 26 min (4,860-point k-mesh for the non-self-consistent bands) on 16 vCPUs (Intel Xeon).", "Together these used 10 vCPU-hours."]}}